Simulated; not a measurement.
{"formula": "Fr2TlNbO4", "space_group": "I-4", "property": "relaxed structure and formation energy", "method": {"name": "r²SCAN", "program": "our DFT code", "known_error": "On oxides and halides in our tests, it missed measured formation enthalpies by 0.07 eV per atom and volumes by 1% on average."}, "notes": ["A learned potential took the relaxation's first steps, and DFT finished it. No distortion of lower symmetry was looked for, except any that an order of spins or orbitals brings, so the crystal may be unstable against one.", "The values with spin–orbit coupling rest on a further run, with no atom moved. All the others leave it out. In our tests on six compounds, our DFT code and VASP differed by 0.01 eV per atom on average in the coupling's effect on the formation energy.", "The hull is built from a list of measured and predicted phases of these elements, in the same method. Most of those were relaxed by a learned potential and then loosely by DFT, which in a few left the potential's cell as it was.", "A label such as Fr1 counts that element's sites, in the structure's order.", "Our list of phases has no other structure of this formula, so none was compared.", "Nearly all the compounds of Fr from which the hull is built are copies of like elements' compounds, so a missing competing phase is likelier than usual.", "Francium has no stable isotope, so this crystal is radioactive.", "The gap in r²SCAN is typically 20 to 30% too narrow, by our tests.", "With spin–orbit coupling a gap in r²SCAN is usually too narrow, so it needn't be nearer the real one than the gap without."], "structure": {"cell": {"a": 7.002, "c": 8.201}, "sites": [["Fr", "2a", 0, 0, 0], ["Fr", "2c", 0, 0.5, 0.25], ["Tl", "2b", 0, 0, 0.5], ["Nb", "2d", 0, 0.5, 0.75], ["O", "8g", 0.1328, 0.327, 0.6208]], "relaxed_in": "r²SCAN", "before_relaxation": {"source": "a guess, made by putting other elements into another crystal's structure, with its cell estimated from like compounds, by learned potentials and a fit to DFT's volumes", "space_group": "I-4", "cell": {"a": 7.008, "c": 8.143}, "sites": [["Fr", "2a", 0, 0, 0], ["Fr", "2c", 0, 0.5, 0.25], ["Tl", "2b", 0, 0, 0.5], ["Nb", "2d", 0, 0.5, 0.75], ["O", "8g", 0.1391, 0.3277, 0.6183]]}}, "values": {"formation_energy_eV_per_atom": -2.074, "energy_above_hull_meV_per_atom": 46, "band_gap_eV": 2.86, "gap_is_direct": false, "least_direct_gap_eV": 3.02, "density_g_per_cm3": 6.67, "volume_Å3_per_atom": 25.13, "magnetic_order": "none", "formation_energy_with_spin_orbit_eV_per_atom": -2.056, "band_gap_with_spin_orbit_eV": 2.75, "least_direct_gap_with_spin_orbit_eV": 2.92, "dimensions_of_bonding": 3, "is_polar": false, "nearest_neighbours_Å": {"Nb–O": 1.86, "Tl–O": 2.66, "Fr–O": 3.01}, "neighbours": {"Fr1": "4 O at 3.01 Å [FrO₄, with angles of 96 and 142°; 4 more O at 3.97 Å]", "Fr2": "8 O (4 at 3.40 and 4 at 3.60 Å)", "Tl": "4 O at 2.66 Å [TlO₄, with angles of 98 and 136°]", "Nb": "4 O at 1.86 Å [NbO₄ tetrahedron]", "O": "1 Nb at 1.86 Å, 1 Tl at 2.66 Å (Nb–O–Tl 127°) and 3 Fr (1 at 3.01, 1 at 3.40 and 1 at 3.60 Å)"}, "lowest_mixture_of_other_formulas": [{"formula": "Fr3NbO4", "space_group": "Pnma", "share_of_atoms": 0.5, "formation_energy_eV_per_atom": -2.307, "structure_is_by_analogy": true}, {"formula": "FrNbO3", "space_group": "P2_1/c", "share_of_atoms": 0.312, "formation_energy_eV_per_atom": -2.693, "structure_is_by_analogy": true}, {"formula": "Tl2O", "space_group": "R-3m", "share_of_atoms": 0.188, "formation_energy_eV_per_atom": -0.664, "structure_is_from": "the Materials Project"}], "energy_above_that_mixture_meV_per_atom": 46}, "notes_on_the_results": {"notes": ["Through its 4 O, Tl shares corners with 4 Nb. Through its 4 O, Nb shares corners with 4 Tl. That count leaves out Fr.", "The formation energy is relative to bcc Fr (a calculated form, as the solid has never been made), hcp Tl, bcc Nb and O₂ molecules.", "The relaxed crystal is itself among the listed phases, one built by analogy with a form of Cs₂TlNbO₄.", "No moments survive from a start with parallel spins.", "The band gap is indirect, from the zone-boundary point k = (0.5, 0.5, 0.5) to a point near k = (0, 0, 0.5). The least direct gap lies at a point near k = (0, 0, 0.44). Here k is in the reciprocal axes of the conventional cell."]}, "run_times": {"relaxation_and_ground_state": ["The learned potential PET-MAD, first guess at the structure, which DFT may not use (8 atoms): 14 s on 4 vCPUs (AMD EPYC).", "Our DFT code, r²SCAN single point, 3 runs (8 atoms): from 7 s (3×3×3 k-mesh) to 50 s (4×4×4 k-mesh, spin-polarised) on 4 vCPUs (Intel Xeon), summing to 75 s.", "Our DFT code, r²SCAN relaxation (8 atoms, 4×4×4 k-mesh, 6 steps): 72 s on 4 vCPUs (Intel Xeon).", "Our DFT code, r²SCAN single point with band energies, 2 runs (8 atoms, 4×4×4 k-mesh): 16 s (bands at 26 k-points) and 23 s (bands at 56 k-points) on 4 vCPUs (Intel Xeon).", "Our DFT code, r²SCAN+SOC single point with band energies (8 atoms, 3×3×3 k-mesh, bands at 13 k-points): 87 s on 4 vCPUs (Intel Xeon).", "Our DFT code, r²SCAN+SOC single point with band energies (8 atoms, 3×3×3 k-mesh, with a search for the band edges over many further k-points): 1.8 min on 16 vCPUs (Intel Xeon).", "Together these used 48 vCPU-minutes."]}}